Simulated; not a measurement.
{"formula": "RuP4", "space_group": "P-1", "property": "point defect", "of": {"defect": "P vacancy", "site": ["P", "2i", 0.273, 0.4272, 0.4508]}, "method": {"name": "r²SCAN supercell at one k-point, searched from several starting structures in PBEsol, corrected for its size, and set against HSE06's band edges", "program": "VASP 6.6.1, with our DFT code for the band edges and the permittivity, and pydefect 0.10.1 for the correction"}, "notes": ["The remaining notes are on the crystal's structure and ground state.", "The gap in r²SCAN is typically 20 to 30% too narrow, by our tests."], "caution": "Some of these results are doubtful; see the notes after them.", "values": {"host_band_gap_eV": 1.93, "stable_charges": [0, -1, -2, -3], "further_charges_may_be_stable": true, "transition_levels": [{"charges": "0/-1", "above_valence_band_eV": 1.12, "below_conduction_band_eV": 0.81}, {"charges": "-1/-2", "above_valence_band_eV": 1.53, "below_conduction_band_eV": 0.4}, {"charges": "-2/-3", "above_valence_band_eV": 1.77, "below_conduction_band_eV": 0.16}], "formation_energy_with_fermi_level_at_valence_band_top_eV": {"0": 3.05, "-1": 4.17, "-2": 5.7, "-3": 7.47}, "formation_energy_with_fermi_level_in_mid_gap_eV": 3.05, "growth_for_these_energies": {"favours_the_defect": "most", "chemical_potentials_from_elements_at_0_K_eV": {"P": -0.23}, "in_equilibrium_with": ["solid RuP₃ from the Materials Project"]}, "opposite_growth": {"chemical_potentials_from_elements_at_0_K_eV": {"P": 0.0}, "in_equilibrium_with": ["elemental P"], "adds_to_formation_energy_eV": 0.23}, "unpaired_electrons": {"0": 1, "-1": null, "-2": 1, "-3": 0}, "capture_of_a_carrier": {"charge_before": -1, "captures": "hole", "zero_phonon_line_eV": 1.12, "relaxation_energy_eV": 0.12, "mean_phonon_energy_meV": 31, "huang_rhys_factor": 3.7, "classical_barrier_to_nonradiative_capture_eV": 2.18, "emission_peak_if_radiative_eV": 1.0, "emission_width_at_300_K_eV": 0.19}}, "structure": {"cell": {"a": 4.732, "b": 7.17, "c": 7.548, "alpha": 111.1, "beta": 90.37, "gamma": 100.52}, "sites": [["Ru", "1a", 0, 0, 0], ["Ru", "2i", 0.0587, 0.6265, 0.3291], ["P", "2i", 0.1787, 0.1616, 0.7849], ["P", "2i", 0.2059, 0.7042, 0.8759], ["P", "2i", 0.273, 0.4272, 0.4508], ["P", "2i", 0.3409, 0.914, 0.5625], ["P", "2i", 0.3912, 0.1691, 0.2316], ["P", "2i", 0.4016, 0.6317, 0.0993]], "relaxed_in": "r²SCAN", "starting_structure": "a measured one from the Crystallography Open Database"}, "ground_state": {"method": "r²SCAN", "program": "our DFT code", "energy_above_hull_meV_per_atom": 0, "magnetic_order": "none"}, "notes_on_the_results": {"notes": ["Charges from +3 to −3 were calculated, in a supercell of 75 atoms whose images lie 10.2 Å apart. There, at one mean-value k-point, away from Γ, VASP relaxed 24 defect structures with PBEsol, and then, with r²SCAN, the best at each charge that the defect held. A relaxation stops, often at its first step in the second functional, once it is predicted to gain under 4 meV more in the first or 8 meV in the second, and that gain is counted. One that runs out of steps may have up to 50 meV left. The size correction (after Kumagai and Oba) uses a static permittivity of 17.8 to 19.6 by axis. Of three sites it is on the one that is lowest at a charge of +1, by 0.08 and 0.27 eV in PBEsol. Its other charges were started only there, and on another site its levels may differ. Of the six sites that P has, only three were calculated.", "Aligned by the mean electrostatic potential, HSE06's valence-band top lies 0.39 eV below r²SCAN's, and its conduction-band bottom 0.21 eV above r²SCAN's, whose gap is 1.32 eV with the supercell's settings. Unless it is said below, a deep level stays put while those edges move, so its depth changes by that edge's shift.", "It isn't clear whether one of its orbitals shifts with a band edge from r²SCAN to HSE06, which leaves its donor level (between 1.17 and 1.92 eV below the conduction-band bottom) unsettled.", "At a charge of +1, its 2 nearest P (at first 2.16 to 2.20 Å away) move by up to 0.2 Å inwards, and its 2 nearest Ru (at first 2.32 to 2.38 Å away) move about 0.05 Å outwards. At a charge of 0, with one unpaired electron and 49% of the atoms' spin on one P and one Ru, its 2 nearest P (at first 2.16 to 2.20 Å away) move by up to 0.3 Å inwards, and its 2 nearest Ru (at first 2.32 to 2.38 Å away) move about 0.05 Å outwards. At a charge of −1, its 2 nearest P (at first 2.16 to 2.20 Å away) move by up to 0.5 Å inwards, and its 2 nearest Ru (at first 2.32 to 2.38 Å away) move about 0.05 Å outwards. At a charge of −2, with one unpaired electron and 71% of the atoms' spin on two P and three Ru, its 2 nearest P (at first 2.16 to 2.20 Å away) move by 0.1 to 0.3 Å inwards, and its 2 nearest Ru (at first 2.32 to 2.38 Å away) move about 0.05 Å outwards. At a charge of −3, its 2 nearest P (at first 2.16 to 2.20 Å away) move about 0.2 Å inwards, and its 2 nearest Ru (at first 2.32 to 2.38 Å away) move about 0.1 Å outwards.", "At a charge of −1 the defect can capture a hole from the valence-band top, which frees 1.12 eV. The atoms then move, by 1.1 amu^½ Å in mass-weighted distance, and give 0.12 eV to phonons, so the emission peaks at 1.00 eV. By the forces that set off that motion, the phonons' mean energy is 31 meV, and so the Huang–Rhys factor is 3.7. That makes the band 0.14 eV wide at half its height in the cold, and 0.19 eV at 300 K. The two states' parabolas cross 2.2 eV up, which is the classical barrier to capture without light. Any error in HSE06's gap passes into these energies. Stiff modes rule the phonons' mean energy, so the Huang–Rhys factor is a lower bound. In our tests in GaN, this method's emission peaks were 0.15 to 0.9 eV too low.", "The spin isn't settled, since with two unpaired electrons the charge of −1 lies only about 0.08 eV higher than with none. This method has missed carriers that trap themselves on low-spin Co in its oxides, so it may miss one on Ru here, and a level near a band edge may in truth be deeper. That near the conduction-band bottom, and at so high a charge, (−2/−3) may not lie in the gap at all, given the error of the correction for the cell's size.", "The energy at a charge of +1 turns on whether one of its orbitals shifts with a band edge from r²SCAN to HSE06, so neither that nor its levels are settled. A separate search, for the crystal's doping limits, found this defect lower, with a formation energy at the valence-band top of 3.81 eV at a charge of −1 and 5.50 eV at −2, though perhaps on another site. So a stable charge or a level may be missing or wrong here. Whether a charge more positive than 0 is stable isn't known, since that turns on an energy that this method can't give.", "These numbers aren't settled, and are only for information. With the Fermi level at the valence-band top, the formation energy came out at 2.29 eV at a charge of +1. Counted from the valence-band top, the runs put the level (+1/0) at 0.76 eV.", "The level (−2/−3) lies inside r²SCAN's own conduction band, and would leave the gap if it moved with that edge to HSE06's. Each charge's spin was chosen at a k-point that splits degenerate levels, and in PBEsol unless another came close there, so a higher one may be the true one."], "on_the_method": {"known_error": "This sort of defect wasn't checked systematically, but donors' levels deeper than 0.1 eV were 0.4 eV from measured ones on average, and anion vacancies' 0.6 eV; formation energies were 0.5 eV off for Schottky and Frenkel pairs, nearly all in halides, and a like calculation of neutral oxygen vacancies was 0.8 eV off."}}, "run_times": {"this_property": ["Our DFT code, r²SCAN single point (15 atoms, 45 k-points): 9 s on 4 vCPUs (AMD EPYC).", "Our DFT code, HSE06 single point with band energies (15 atoms, 72 k-points, bands at 8 k-points): 4.9 min on 16 vCPUs (AMD EPYC).", "Our DFT code, r²SCAN single point with band energies (15 atoms, 96 k-points, bands at 4 k-points): 10 s on 16 vCPUs (Intel Xeon).", "Our DFT code, r²SCAN DFPT Γ-point phonons, permittivity and Born charges with their ground state (15 atoms, 72 k-points, 240-point k-mesh for the density and further k-points of its own for the field's response): 2.2 min on 16 vCPUs (AMD EPYC).", "pydefect, finite-size charge corrections, 28 runs: 2 to 4 s each on 4 vCPUs, summing to 83 s.", "Its runs, timed or not, include those on the perfect crystal, and any on an element, but not those behind its hull of competing phases."]}}